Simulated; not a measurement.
{"formula": "FeS2", "space_group": "Pa-3", "property": "the elastic constants, and the bulk, shear and Young's moduli", "method": {"name": "small strains, starting from the crystal as relaxed in r²SCAN+D4", "program": "our DFT code", "run_in": "r²SCAN+D4", "as_run": ["Our DFT code strained the relaxed crystal, in r²SCAN+D4."], "in_general": "The cell is strained slightly along each independent direction, its atoms are relaxed, and the elastic constants are read from the stresses, in the ground state's own method and magnetic order. The moduli are Hill's means for a dense polycrystal at 0 K. They say how a perfect crystal gives at first, and nothing of when it yields or breaks. Our DFT code, VASP or ABINIT gives the forces and stresses, and our own scripts fit the constants to them. Outside our DFT code they also relax the atoms, and they correct VASP's stress for its cutoff."}, "notes": ["Our DFT code strained the relaxed crystal, in r²SCAN+D4."], "values": {"bulk_modulus_in_GPa": 161, "shear_modulus_in_GPa": 149, "Young's_modulus_in_GPa": 342}, "structure": {"cell": {"a": 5.383}, "sites": [["Fe", "4a", 0, 0, 0], ["S", "8c", 0.3848, 0.3848, 0.3848]], "relaxed_in": "r²SCAN+D4", "starting_structure": "a measured one from the Crystallography Open Database"}, "notes_on_the_results": {"notes": ["Elastic constants in GPa (atoms relaxed under strains of about 1%): C₁₁ = 421, C₁₂ = 31.0, C₄₄ = 125.", "A polycrystal, by Hill's mean: bulk modulus 161 GPa, shear modulus 149 GPa, Young's modulus 342 GPa, Poisson's ratio 0.15.", "A scan of these strained cells with the program dftd4 found no sharp step in D4."]}, "run_times": {"this_calculation": ["Our DFT code, r²SCAN+D4 relaxation in a fixed cell for the elastic constants, 3 runs (12 atoms, 432 k-points): from 3 s (1 step) to 77 s (3 steps) on 16 vCPUs, summing to 2.0 min.", "dftd4, D4 dispersion coefficients under strain (12 atoms): 1 s on 4 vCPUs (AMD EPYC).", "Together these used 32 vCPU-minutes."]}}